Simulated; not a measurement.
{"formula": "MgHgTe2", "space_group": "I-42d", "property": "point defect", "of": {"defect": "Te on Hg's site"}, "method": {"name": "r²SCAN+rVV10 supercell at one k-point, searched from several starting structures in PBEsol, corrected for its size, and set against HSE06's band edges", "program": "VASP 6.6.1, with our DFT code for the band edges and the permittivity, and pydefect 0.10.1 for the correction"}, "notes": ["Charges from +4 to −2 were calculated, in a supercell of 48 atoms whose images lie 12.1 Å apart. There, at one mean-value k-point, away from Γ, VASP relaxed 31 defect structures with PBEsol, and then, with r²SCAN+rVV10, the best at each charge that the defect held. A relaxation stops, often at its first step in the second functional, once it is predicted to gain under 4 meV more in the first or 8 meV in the second, and that gain is counted. One that runs out of steps may have up to 50 meV left. The size correction (after Kumagai and Oba) uses a static permittivity of 12.3 to 13.8 by axis.", "Only the nearest neighbours are listed, so longer bonds may be left out.", "The remaining notes are on the crystal's structure and ground state.", "The gap in r²SCAN+rVV10 is typically 20 to 30% too narrow, by our tests.", "With spin–orbit coupling a gap in r²SCAN+rVV10 is usually too narrow, so it needn't be nearer the real one than the gap without."], "caution": "Some of these results are doubtful; see the notes after them.", "structure": {"cell": {"a": 6.464, "c": 13.029}, "sites": [["Mg", "4a", 0, 0, 0], ["Hg", "4b", 0, 0, 0.5], ["Te", "8d", 0.2431, 0.25, 0.125]], "relaxed_in": "r²SCAN+rVV10", "starting_structure": "a calculated one from the Alexandria database"}, "values": {"host_band_gap_eV": 1.63, "stable_charges": [2, 1, 0, -2], "further_charges_may_be_stable": true, "transition_levels": [{"charges": "+2/+1", "above_valence_band_eV": 0.29, "below_conduction_band_eV": 1.34}, {"charges": "+1/0", "above_valence_band_eV": 0.53, "below_conduction_band_eV": 1.1}, {"charges": "0/-2", "above_valence_band_eV": 1.24, "below_conduction_band_eV": 0.4}], "formation_energy_with_fermi_level_at_valence_band_top_eV": {"+2": 0.71, "+1": 1.0, "0": 1.53, "-1": 2.86, "-2": 4.0}, "formation_energy_with_fermi_level_in_mid_gap_eV": 1.53, "growth_for_these_energies": {"favours_the_defect": "most", "chemical_potentials_from_elements_at_0_K_eV": {"Te": -0.09, "Hg": -0.23}, "in_equilibrium_with": ["the phases into which the crystal would decompose, in its place", "solid HgTe from the Materials Project", "solid MgTe from the Materials Project", "solid MgTe₂ from the Materials Project"]}, "opposite_growth": {"chemical_potentials_from_elements_at_0_K_eV": {"Te": -0.32, "Hg": 0.0}, "in_equilibrium_with": ["the phases into which the crystal would decompose, in its place", "elemental Hg", "solid HgTe from the Materials Project"], "adds_to_formation_energy_eV": 0.47}, "unpaired_electrons": {"+2": 0, "+1": 1, "0": 0, "-2": 0}, "capture_of_a_carrier": {"charge_before": 1, "captures": "electron", "zero_phonon_line_eV": 1.1, "relaxation_energy_eV": 0.47, "mean_phonon_energy_meV": 16, "huang_rhys_factor": 28.7, "classical_barrier_to_nonradiative_capture_eV": 0.21, "emission_peak_if_radiative_eV": 0.63, "emission_width_at_300_K_eV": 0.37}}, "ground_state": {"method": "r²SCAN+rVV10", "program": "our DFT code", "energy_above_hull_meV_per_atom": 15, "magnetic_order": "none"}, "notes_on_the_results": {"notes": ["Aligned by the mean electrostatic potential, HSE06's valence-band top lies 0.24 eV below r²SCAN+rVV10's, and its conduction-band bottom 0.14 eV above r²SCAN+rVV10's, whose gap is 1.25 eV with the supercell's settings. These values leave out spin–orbit coupling, which narrows the ground state's gap by 0.24 eV. Unless it is said below, a deep level stays put while those edges move, so its depth changes by that edge's shift.", "The level (0/−2) takes more than one electron at once, but there the charge −1 lies 0.10 eV higher, so near that a negative U isn't shown.", "At a charge of +2, it has 4 Te at 2.94 to 2.99 Å, where Hg had 4 Te at 2.83 Å. At a charge of +1, with one unpaired electron and 85% of the atoms' spin on two Te, it has 4 Te at 2.92 to 3.36 Å, where Hg had 4 Te at 2.83 Å, and lies 0.7 Å off the site. At a charge of 0, it has 3 Te at 2.93 to 2.96 Å, where Hg had 4 Te at 2.83 Å (of which 1 Te is now 3.73 Å away), and lies 1.1 Å off the site. At a charge of −2, it has 2 Te at 2.83 to 3.22 Å and 2 Mg at 2.88 to 2.91 Å, where Hg had 4 Te at 2.83 Å (of which 2 Te are now 3.89 Å away), and lies 1.9 Å off the site, and one Te atom has moved 1.3 Å away from the defect's site.", "These energies put the crystal 15 meV per atom above its competing phases of other formulas, which is within the functional's error, so it is taken as level with them, which narrows the chemical potentials' range or fixes them.", "At a charge of +1 the defect can capture an electron from the conduction-band bottom, which frees 1.10 eV. The atoms then move, by 7.1 amu^½ Å in mass-weighted distance, and give 0.47 eV to phonons, so the emission peaks at 0.63 eV. Of that relaxation, 0.09 eV is the correction for the cell's size, mostly for the ions' polarisation beyond it. The motion and its forces are only those within the cell. By the forces that set off that motion, the phonons' mean energy is 16 meV, and so the Huang–Rhys factor is 29. That makes the band 0.21 eV wide at half its height in the cold, and 0.37 eV at 300 K. The two states' parabolas cross 0.21 eV up, which is the classical barrier to capture without light. Any error in HSE06's gap passes into these energies. Stiff modes rule the phonons' mean energy, so the Huang–Rhys factor is a lower bound. In our tests in GaN, this method's emission peaks were 0.15 to 0.9 eV too low.", "That near the valence-band top, and at so high a charge, (+2/+1) may not lie in the gap at all, given the error of the correction for the cell's size.", "Another form of this crystal is 3 meV per atom lower, so this one may be unstable to a distortion that this supercell can't hold."], "on_the_method": {"known_error": "This sort of defect wasn't checked systematically, but donors' levels deeper than 0.1 eV were 0.4 eV from measured ones on average, and anion vacancies' 0.6 eV; formation energies were 0.5 eV off for Schottky and Frenkel pairs, nearly all in halides, and a like calculation of neutral oxygen vacancies was 0.8 eV off."}}, "run_times": {"this_property": ["Our DFT code, r²SCAN single point, 2 runs (8 atoms): 9 s (32 k-points) and 13 s (147 k-points) on 4 vCPUs (AMD EPYC).", "Our DFT code, r²SCAN single point with band energies, 3 runs (8 atoms): from 9 s (32 k-points, bands at 3 k-points) to 14 s (75 k-points, bands at 4 k-points) on 4 vCPUs (AMD EPYC), summing to 36 s.", "Our DFT code, HSE06 single point (8 atoms, 75 k-points): 50 s on 16 vCPUs (AMD EPYC).", "Our DFT code, r²SCAN DFPT Γ-point phonons, permittivity and Born charges with their ground state (8 atoms, 75 k-points, further k-points of its own for the field's response): 32 s on 16 vCPUs (AMD EPYC).", "pydefect, finite-size charge corrections, 30 runs: 2 to 3 s each on 4 vCPUs, summing to 67 s.", "Its runs, timed or not, include those on the perfect crystal, and any on an element, but not those behind its hull of competing phases."]}}